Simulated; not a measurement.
{"formula": "Ba2Sc2Sn2O", "space_group": "I4/mmm", "property": "relaxed structure and formation energy", "method": {"name": "r²SCAN", "program": "dft", "known_error": "On alloys and other crystals with few anions or none in our tests, it missed measured formation enthalpies by 0.05 eV per atom and volumes by 1.5% on average. Its competing phases and elements may have used any of our builds. Put on one zero, their energies agreed within 0.13 meV per atom in nine of ten, but about one magnetic run in fifty ended in another state."}, "notes": ["A learned potential took the relaxation's first steps, and DFT finished it. No distortion of lower symmetry was looked for, except any that an order of spins or orbitals brings, so the crystal may be unstable against one.", "The values with spin–orbit coupling rest on a further run, with no atom moved. All the others leave it out.", "The hull is built from a list of measured and predicted phases of these elements, in the same method. Most of those were relaxed by a learned potential and then loosely by DFT, which in a few left the potential's cell as it was.", "In our tests the cohesive energies of 22 transition metals missed by 0.4 eV per atom on average, and a compound carries its elements' errors in proportion.", "Our list of phases has no other structure of this formula, so none was compared."], "caution": "Some of these results are doubtful; see the notes after them.", "structure": {"cell": {"a": 4.629, "c": 18.158}, "sites": [["Ba", "4e", 0, 0, 0.1677], ["Sc", "4c", 0, 0.5, 0], ["Sn", "4e", 0, 0, 0.3885], ["O", "2a", 0, 0, 0]], "relaxed_in": "r²SCAN", "before_relaxation": {"source": "a calculated one from the Alexandria database", "space_group": "I4/mmm", "cell": {"a": 4.643, "c": 18.285}, "sites": [["Ba", "4e", 0, 0, 0.1679], ["Sc", "4c", 0, 0.5, 0], ["Sn", "4e", 0, 0, 0.3883], ["O", "2a", 0, 0, 0]]}}, "values": {"formation_energy_eV_per_atom": -1.491, "energy_above_hull_meV_per_atom": 18, "cohesive_energy_eV_per_atom": 4.56, "band_gap_eV": 0.0, "states_at_fermi_level_per_eV_per_atom": 0.008, "unenhanced_sommerfeld_coefficient_mJ_per_K2_per_mol_of_atoms": 0.019, "density_g_per_cm3": 5.27, "volume_Å3_per_atom": 27.8, "magnetic_order": "none", "formation_energy_with_spin_orbit_eV_per_atom": -1.494, "band_gap_with_spin_orbit_eV": 0.0, "states_at_fermi_level_with_spin_orbit_per_eV_per_atom": 0.0, "dimensions_of_bonding": 3, "is_polar": false, "nearest_neighbours_Å": {"Sc–O": 2.31, "Ba–O": 3.05, "Sc–Sn": 3.08}, "neighbours": {"Ba": "1 O at 3.05 Å, 5 Sn (4 at 3.43 and 1 at 4.01 Å) and 4 Sc at 3.83 Å", "Sc": "2 O at 2.31 Å (180° apart), 4 Sn at 3.08 Å and 4 Sc at 3.27 Å", "Sn": "4 Sc at 3.08 Å and 5 Ba (4 at 3.43 and 1 at 4.01 Å)", "O": "4 Sc at 2.31 Å and 2 Ba at 3.05 Å [OSc₄Ba₂ octahedron]"}, "lowest_mixture_of_other_formulas": [{"formula": "Sc5Sn3", "space_group": "P6_3/mcm", "share_of_atoms": 0.305, "formation_energy_eV_per_atom": -0.753, "structure_is_from": "the Materials Project"}, {"formula": "Ba3Sn2", "space_group": "P4_32_12", "share_of_atoms": 0.286, "formation_energy_eV_per_atom": -0.802, "structure_is_from": "the Materials Project"}, {"formula": "Sc2O3", "space_group": "Ia-3", "share_of_atoms": 0.238, "formation_energy_eV_per_atom": -3.857, "structure_is_from": "the Materials Project"}, {"formula": "Ba2Sn", "space_group": "Pnma", "share_of_atoms": 0.171, "formation_energy_eV_per_atom": -0.769, "structure_is_from": "the Materials Project"}], "energy_above_that_mixture_meV_per_atom": 18}, "notes_on_the_results": {"notes": ["The states at the Fermi level are averaged over about 0.1 eV. The mesh of k-points doesn't resolve so few, so they and the Sommerfeld coefficient are only rough.", "The formation energy is relative to bcc Ba, hcp Sc (ferromagnetic in r²SCAN, unlike the real metal; the moments lower that metal by about 40 meV per Sc atom), grey Sn and O₂ molecules.", "No moments survive from a start with parallel spins.", "It has no gap, as the valence and conduction bands overlap, by at least 0.05 eV.", "With spin–orbit coupling any gap is at most 0.03 eV.", "Its bands, in r²SCAN, touch or overlap only slightly, and that functional can close a real gap."]}, "run_times": {"relaxation_and_ground_state": ["The learned potential PET-MAD, first guess at the structure, which DFT may not use (7 atoms): 9 s on 4 vCPUs (AMD EPYC).", "r²SCAN single point, 4 runs (7 atoms): from 8 s (243 k-points, light settings) to 16 s (512 k-points) on 4 vCPUs (AMD EPYC), summing to 46 s.", "r²SCAN relaxation (7 atoms, 243 k-points, 6 steps): 21 s on 4 vCPUs (AMD EPYC).", "r²SCAN single point with band energies, 2 runs (7 atoms, 243 k-points): 11 s (bands at 21 k-points) and 17 s (bands at 127 k-points) on 4 vCPUs (AMD EPYC).", "r²SCAN single point with band energies (7 atoms, 243 k-points, bands at 352 k-points): 11 s on 16 vCPUs (AMD EPYC).", "r²SCAN single point with density of states (7 atoms, 147 k-points, 1,176-point k-mesh for the density of states): 16 s on 4 vCPUs (AMD EPYC).", "r²SCAN+SOC single point with density of states (7 atoms, 147 k-points, 1,176-point k-mesh for the density of states): 50 s on 16 vCPUs (AMD EPYC).", "r²SCAN+SOC single point with band energies (7 atoms, 147 k-points, bands at 11 k-points): 9 s on 16 vCPUs (AMD EPYC).", "Together these used 27 vCPU-minutes."]}}